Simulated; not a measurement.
{"material": "amorphous Ge₂₉Ga₁₄Se₄₀Te₁₇", "nominal_atomic_percent": {"Ga": 14.0, "Ge": 29.0, "Se": 40.0, "Te": 17.0}, "how_its_cells_were_made": "A learned potential (a NEP) cooled 6 melts of about 100 atoms (starting temperature 1200 K) at 0.7 K/ps, under 0.3 GPa, and another, PET-MAD, annealed them. VASP, in r²SCAN+rVV10 without spin, then relaxed each glass's atoms and volume at 0 K. The melts were cooled under a load, which was chosen to bring six trial glasses near their measured densities. So fast a quench leaves more disorder than a real glass has, and the composition may really crystallise or unmix.", "cell": "Number 5 of 6. One cell's values scatter about the glass's.", "atoms_in_the_cell": {"Ga": 14, "Ge": 29, "Se": 40, "Te": 17}, "structure": {"method": "A learned potential's quench, last relaxed in r²SCAN+rVV10 by our DFT code.", "cubic_cell_side_angstrom": 14.269, "positions_angstrom": {"Ga": [[10.73, 6.3, 9.16], [11.07, 9.52, 6.88], [13.76, 2.35, 3.81], [10.63, 5.98, 5.52], [12.06, 8.78, 3.5], [1.66, 13.6, 1.92], [0.1, 11.01, 1.6], [13.05, 12.69, 4.78], [2.94, 3.24, 9.77], [1.74, 4.5, 6.25], [13.78, 6.22, 3.3], [12.82, 4.02, 0.55], [5.82, 3.1, 1.51], [1.34, 0.79, 7.16]], "Ge": [[6.03, 3.77, 11.97], [12.48, 0.61, 0.8], [2.03, 11.6, 7.65], [9.7, 1.38, 8.9], [6.37, 2.88, 9.61], [7.36, 8.36, 4.0], [4.6, 6.06, 7.03], [12.92, 12.95, 8.87], [9.07, 3.37, 7.54], [3.53, 11.18, 0.0], [6.38, 6.58, 1.05], [6.25, 5.04, 5.07], [3.38, 1.78, 4.11], [4.35, 10.0, 3.21], [3.92, 4.89, 12.71], [11.09, 2.92, 11.66], [9.12, 3.97, 13.83], [11.93, 6.46, 12.02], [9.1, 13.28, 11.62], [12.96, 9.12, 10.04], [1.44, 6.51, 10.63], [5.0, 10.05, 6.55], [10.49, 11.79, 1.72], [1.2, 10.37, 11.92], [4.59, 9.51, 10.05], [6.91, 10.59, 12.59], [8.1, 10.83, 1.45], [4.67, 0.22, 12.85], [10.27, 12.08, 9.2]], "Se": [[5.58, 8.17, 7.98], [11.87, 1.32, 9.88], [9.05, 10.32, 13.47], [8.43, 1.32, 10.93], [2.27, 6.66, 6.96], [5.47, 9.77, 0.02], [11.32, 13.41, 3.3], [0.88, 12.06, 3.69], [0.28, 12.9, 0.09], [3.98, 13.03, 1.46], [6.44, 2.02, 13.67], [3.27, 0.22, 5.86], [8.56, 8.44, 1.97], [5.38, 1.28, 3.05], [3.04, 9.74, 5.33], [11.06, 5.65, 14.12], [12.41, 4.83, 10.33], [1.15, 3.04, 8.12], [1.85, 3.97, 11.82], [11.29, 6.43, 3.23], [3.46, 4.04, 4.66], [4.66, 4.88, 9.24], [3.21, 11.9, 12.03], [8.61, 5.24, 8.92], [9.34, 9.97, 8.41], [13.09, 2.32, 13.11], [13.91, 7.8, 12.19], [0.01, 8.35, 4.23], [10.94, 3.71, 6.17], [1.23, 13.6, 9.07], [11.85, 2.76, 2.41], [11.95, 7.21, 7.23], [12.24, 9.96, 1.28], [10.37, 9.92, 4.66], [13.94, 4.46, 5.0], [5.18, 7.53, 3.42], [1.52, 1.73, 2.45], [6.62, 12.91, 11.95], [10.35, 7.86, 10.98], [6.97, 9.33, 10.67]], "Te": [[4.39, 1.07, 10.1], [6.9, 10.77, 4.95], [13.28, 11.0, 6.84], [1.47, 9.45, 9.38], [0.44, 5.65, 1.0], [6.94, 2.71, 6.27], [3.51, 7.4, 12.13], [7.91, 4.53, 2.24], [13.06, 11.57, 11.26], [4.76, 11.92, 8.31], [3.96, 4.87, 1.06], [8.19, 6.89, 6.0], [7.59, 5.79, 12.59], [9.06, 13.6, 7.47], [13.25, 0.81, 5.92], [2.06, 9.33, 1.16], [10.05, 13.9, 14.22]]}}, "density": {"method": "The volume that VASP's r²SCAN+rVV10 gave after the learned potential's quench.", "known_error": "It was about 4% under the measured density in 32 chalcogenide glasses and films.", "g_per_cm3": 4.81}, "thermal_conductivity": {"method": "Calculated by the harmonic theory of Allen and Feldman, in r²SCAN+rVV10 without spin, by our plane-wave PAW DFT code. That relaxed the cell's atoms again at its volume, to 0.003 eV/Å, and found its force constants by perturbation theory, at 420 eV and Γ. They were interpolated to 4×4×4 wavevectors, with the long-ranged forces of the Born charges. A mode's diffusivity sums its couplings to the others by the heat flux, and we gave that sum's delta function a Gaussian's standard deviation of 0.4 meV, which is four spacings of the lower half of the modes. The modes have Bose–Einstein statistics, and the structure is frozen at every temperature. Anharmonicity, the long free paths of sound waves, any electrons' heat and a film's interfaces are left out.", "known_error": "It usually reads low, and it failed its check on changes. For about 35 chalcogenide glasses and films at room temperature, it gave a median of about 0.75 of the measured value, and 0.6 to 1.15 for eight in ten. Most bulk selenides read about 0.7, as did Ge₂Sb₂Te₅, the best-measured film, while one laboratory's films and two Te-rich glasses mostly read high. It followed the changes among bulk Ge–Ga–Se glasses, but among like tellurides it did worse than assuming none. Other temperatures are unchecked, and many such glasses soften or crystallise below 600 K.", "at_300_k_w_per_m_k": 0.19, "along_x_y_and_z_at_300_k_w_per_m_k": [0.178, 0.194, 0.198], "by_temperature_w_per_m_k": {"100 K": 0.17, "150 K": 0.181, "200 K": 0.186, "250 K": 0.189, "300 K": 0.19, "400 K": 0.191, "500 K": 0.192, "600 K": 0.192}}, "dielectric_response": {"method": "Perturbation theory in r²SCAN+rVV10 by our DFT code, on one shifted k-point, with the ions' part from the harmonic modes at Γ. One soft mode can dominate that part in a cell.", "known_error": "These weren't checked against measurements, and defect levels in a quenched cell's gap can inflate them. In 99 chalcogenide cells the electronic constant was a median 6% above that of a method in VASP, and the static one 9%. In this cell, the program warned that the k-points may be too few for this response.", "electronic_dielectric_constant": 9.7, "static_dielectric_constant": 18.6, "mean_born_charges_e": {"Ga": 2.53, "Ge": 2.4, "Se": -1.97, "Te": -1.54}}, "run_times": ["r²SCAN+rVV10 relaxation, perturbation theory with a field and Allen–Feldman sums in our DFT code (100 atoms): 3,370 s on 16 vCPUs (AMD EPYC)."]}